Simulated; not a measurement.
{"title": "Further dissociation, on bare Cu(111): first WCl₅ dissociates at its bond to Cl; and in this step the fragment gives Cl to the face", "sort": "further dissociation", "process": "Steps of this sort occur in chemical vapour and atomic layer deposition. These molecules and this surface are one of many combinations that were calculated for comparison, and need not be a working process.", "equation": "WCl₄* → WCl₃* + Cl*", "notation": "A star marks what is bound to the surface.", "surface": "bare Cu(111), carrying the product of WCl₅ → WCl₄* + Cl*. Its W atom is bonded to seven Cu of the face's own", "molecules": ["WCl₅, tungsten pentachloride"], "series": [{"series": "on several surfaces: first WCl₅ dissociates at its bond to Cl; and in this step the fragment gives Cl to the face", "what_changes": "the surface", "here": "bare Cu(111)"}, {"series": "on bare Cu(111): first MCl₅ dissociates at its bond to Cl; and in this step the fragment gives Cl to the face", "what_changes": "the central atom M", "here": "W"}, {"series": "on bare Cu(111): WCl₅ loses one Cl after another, the first as it arrives from the gas", "what_changes": "the number of ligands already lost", "here": 1}], "method": {"slab": "The slab was cut from the bulk crystal, with 4 atomic layers. The lowest 2 are held at the bulk's places. The cell has r²SCAN+rVV10's own lattice constants. For this record DFT relaxed all but the 32 held atoms of the slab's 70 (Cu₆₄WCl₅), in a periodic cell of 10.07 by 10.07 Å at 120° (0.88 nm²) that is 22.5 Å high.", "dft": "Plane-wave PAW DFT in our DFT code, with a cutoff of 510 eV (around which the plane waves fade out), a 4×4 mesh of k-points shifted from Γ by 0.5 and 0.5 of a step, Gaussian smearing of 0.2 eV and a dipole correction. Structures were converged on r²SCAN+rVV10's own forces, to 0.03 eV/Å unless a doubt says otherwise, by our optimiser, in which a learned potential only chooses the next point. Each energy is then a single point with a search for lower electronic states, magnetic ones included. The values in rev-vdW-DF2 and RPBE are such single points on r²SCAN+rVV10's structures, and not those methods' own minima or saddles. RPBE has no dispersion term, so can put a state that dispersion binds, as it does a large adsorbed molecule, far too high.", "search": "Paths were searched with the potential PET-MAD (PET-MAD-S 1.6, learned from r²SCAN without spin), with D3(BJ) added. From 12 choices of reacting atoms it relaxed 205 poses with the bonds half made, tried to climb from 32 of them to saddles, and drove the bonds from 20 other starts, and found 23 paths, repeats included. The choices were of these sorts: towards a Cu atom bonded to one Cl, nine Cu and one W; towards a Cu atom bonded to nine Cu and one W; towards a Cu atom bonded to nine Cu; towards a Cu atom bonded to one Cl and nine Cu. A second learned potential made 145 further searches for saddles. The path that is given began as the second potential's proposal. 10 of the lowest paths were then tried in DFT. The record gives one that runs downhill from the gas if there is one, and otherwise the lowest, preferring those without side reactions. Each saddle has a negative curvature in DFT, and was followed down on both sides. A lower path, or another reaction altogether, may exist.", "zero_point_terms": "They are harmonic, from the vibrations of 8 atoms at and around the reacting bonds, with all the others held. Each is for r²SCAN+rVV10's own states, and needn't suit a method whose value is between others."}, "known_errors": ["This sort of step hasn't been checked against measurements. Where 17 of our saddles' energies from the gas were set against experiments, mostly for small molecules on silicon and metals, r²SCAN+rVV10 was off by 0.38 eV on average (70% of their mean size), and too low in 16. On the same structures the error was 0.30 eV (55%) in rev-vdW-DF2, 0.28 eV (51%) in RPBE.", "In 97 random steps of this kind, searched with one potential, a second search with twice the tries found a path more than 0.1 eV lower, or one with no barrier, in 16, where barriers averaged 0.9 eV. Three slower ones hadn't ended, and neither search can find a mechanism that wasn't among its routes.", "On our structures, mostly of non-metals, VASP's single points repeated 133 of r²SCAN+rVV10's barriers to 0.008 eV on average (1% of their mean size), and 159 reaction energies to 0.012 eV (1%). A finer k-mesh moved such values by under 0.01 eV on average (under 1%), and by 0.17 eV at most.", "Energies are electronic ones, extrapolated to no smearing, with no zero-point, thermal or entropy terms and no spin–orbit coupling. They hold for this slab and coverage, and the slab's size wasn't varied for this case."], "reacting_bonds": {"site_and_mechanism": "towards a Cu atom bonded to one Cl, nine Cu and one W", "bonds_to_break": ["W65–Cl69"], "pairs_that_the_search_drew_together": ["Cl69–Cu58"]}, "outcome": "One saddle was found on the path.", "values": [{"quantity": "barrier", "definition": "The energy of the saddle less that of the surface before the step.", "eV": {"r²SCAN+rVV10": 0.35, "rev-vdW-DF2": 0.3, "RPBE": 0.13}, "agreement": "The slab's 2 methods with dispersion span 0.05 eV, or 14% of r²SCAN+rVV10's value.", "zero_point_term_to_add_eV": {"r²SCAN+rVV10": -0.01}}, {"quantity": "reverse barrier", "definition": "The energy of the saddle less that of the path's end.", "eV": {"r²SCAN+rVV10": 0.07, "rev-vdW-DF2": 0.1, "RPBE": 0.13}, "agreement": "The slab's 2 methods with dispersion span 0.03 eV.", "zero_point_term_to_add_eV": {"r²SCAN+rVV10": 0.0}}, {"quantity": "reaction energy", "definition": "The energy of the path's end less that of the surface before the step. It's negative where the step releases energy. The product is the minimum in which this path ends, and may not be the lowest.", "eV": {"r²SCAN+rVV10": 0.28, "rev-vdW-DF2": 0.2, "RPBE": 0.0}, "agreement": "The slab's 2 methods with dispersion agree on the sign, and span 0.08 eV, or 29% of r²SCAN+rVV10's value.", "zero_point_term_to_add_eV": {"r²SCAN+rVV10": -0.01}}], "rate_constants": {"about": "log₁₀ of rates in s⁻¹ over one saddle at one site, by harmonic transition-state theory. Each takes its method's energies, and r²SCAN+rVV10's quantum vibrations of the atoms that the zero-point terms cover, with those under 50 cm⁻¹ raised to that. The spread is that of the methods with dispersion. It isn't the whole error, since tunnelling, other paths, anharmonic motion and the other atoms' entropy are left out. None is given where a barrier is too low for the theory, or from a molecule that the method binds by under 3kT. They haven't been checked against measurements, and aren't rates of growth or etching.", "tables": [{"of": "From the surface before the step over the saddle.", "rates": [{"celsius": 100, "log10_per_second": {"r²SCAN+rVV10": 8.6, "rev-vdW-DF2": 9.3, "RPBE": 11.6}, "spread_in_decades": 0.7}, {"celsius": 200, "log10_per_second": {"r²SCAN+rVV10": 9.6, "rev-vdW-DF2": 10.1, "RPBE": 12.0}, "spread_in_decades": 0.5}, {"celsius": 300, "log10_per_second": {"r²SCAN+rVV10": 10.3, "rev-vdW-DF2": 10.7, "RPBE": null}, "spread_in_decades": 0.4}, {"celsius": 400, "log10_per_second": {"r²SCAN+rVV10": 10.7, "rev-vdW-DF2": 11.1, "RPBE": null}, "spread_in_decades": 0.4}]}, {"of": "Backwards from the path's end over the saddle.", "rates": [{"celsius": 100, "log10_per_second": {"r²SCAN+rVV10": 11.2, "rev-vdW-DF2": 10.8, "RPBE": 10.4}, "spread_in_decades": 0.4}, {"celsius": 200, "log10_per_second": {"r²SCAN+rVV10": 11.4, "rev-vdW-DF2": 11.1, "RPBE": 10.8}, "spread_in_decades": 0.3}, {"celsius": 300, "log10_per_second": {"r²SCAN+rVV10": 11.5, "rev-vdW-DF2": 11.3, "RPBE": 11.0}, "spread_in_decades": 0.2}, {"celsius": 400, "log10_per_second": {"r²SCAN+rVV10": 11.6, "rev-vdW-DF2": 11.4, "RPBE": 11.2}, "spread_in_decades": 0.2}]}]}, "notes": ["A separate search over sites and conformers found no product of this equation alone that lies more than 0.05 eV below this path's."], "states": {"about": "All of these are r²SCAN+rVV10's, unless a key names another method. An atom's number is its place in the cell, and a bonded neighbour is any atom within about 1.3 times the sum of the covalent radii, which at a saddle can be a mere contact. Energies count from the surface before the step, with any arriving gas far away. An imaginary wavenumber is from DFT's curvature along a direction that the optimiser's model gave, so its size is a lower limit. Atoms' moments are Hirshfeld's. A d band's centre is taken from 10 eV below the Fermi level to 5 eV above. The dipole is the whole cell's, and is positive where its positive end is on top.", "in_order": [{"state": "the surface before the step", "is": "a minimum", "energy_eV": 0.0, "lengths_Å": {"W65–Cl69": 2.38, "Cl69–Cu58": 3.41}, "bonded_neighbours_Å": {"Cu58": "9 Cu at 2.49 to 2.56, Cl68 2.66", "W65": "Cu54 2.31, Cu59 2.99, Cu55 3.03, Cl70 2.37, Cl69 2.38, Cl66 2.40, Cl68 2.41", "Cl69": "W65 2.38, Cu59 2.40"}, "bader_charges_e": {"Cu58": 0.11, "W65": 1.47, "Cl69": -0.56}, "moments_muB": {"cell": 1.92, "Cu58": 0.01, "W65": 1.43, "Cl69": 0.08}, "work_function_eV": 5.17, "d_band_centres_from_the_fermi_level_eV": {"Cu58": -2.72, "W65": -0.47}, "dipole_e_Å": -0.1}, {"state": "the path's start", "is": "a minimum", "energy_eV": 0.0, "lengths_Å": {"W65–Cl69": 2.38, "Cl69–Cu58": 2.39}, "other_bonds_since_the_reactants": "Cu50–Cl70 formed, and Cu49–Cl70, Cu58–Cl68 and Cu59–Cl69 parted"}, {"state": "the saddle", "is": "a saddle", "energy_eV": 0.35, "lengths_Å": {"W65–Cl69": 3.5, "Cl69–Cu58": 2.39}, "imaginary_wavenumber_per_cm": 23, "bonded_neighbours_Å": {"Cu58": "Cl69 2.39, 9 Cu at 2.49 to 2.61, W65 2.95", "W65": "Cl68 2.27, Cl70 2.27, Cl66 2.27, Cu54 2.38, Cu58 2.95, Cu59 3.06", "Cl69": "Cu62 2.35, Cu58 2.39, Cu63 2.40"}, "bader_charges_e": {"Cu58": 0.11, "W65": 1.49, "Cl69": -0.55}, "moments_muB": {"cell": 1.54, "Cu58": 0.01, "W65": 1.22, "Cl69": 0.0}, "work_function_eV": 5.0, "dipole_e_Å": -0.01, "other_bonds_since_the_reactants": "Cu62–Cl69 and Cu63–Cl69 formed, and Cu49–Cl70, Cu55–Cl66, Cu58–Cl68 and Cu59–Cl69 parted"}, {"state": "the path's end", "is": "a minimum", "energy_eV": 0.28, "lengths_Å": {"W65–Cl69": 4.32, "Cl69–Cu58": 2.38}, "bonded_neighbours_Å": {"Cu58": "Cl69 2.38, 9 Cu at 2.48 to 2.60", "W65": "Cl68 2.26, Cl66 2.26, Cl70 2.27, Cu54 2.44, Cu55 2.71, Cu50 2.98, Cu59 3.00", "Cl69": "Cu62 2.34, Cu63 2.36, Cu58 2.38"}, "bader_charges_e": {"Cu58": 0.15, "W65": 1.48, "Cl69": -0.54}, "moments_muB": {"cell": 1.43, "Cu58": 0.0, "W65": 1.1, "Cl69": 0.0}, "work_function_eV": 5.04, "dipole_e_Å": -0.04, "other_bonds_since_the_reactants": "Cu62–Cl69 and Cu63–Cl69 formed, and Cu49–Cl70, Cu53–Cl68, Cu55–Cl66, Cu58–Cl68 and Cu59–Cl69 parted"}]}, "structures": {"about": "Positions in Å of the reacting groups and the atoms that hold them, with the vacuum along +z. The slab is periodic in its plane, so two bonded atoms may be printed a cell apart. The minima and saddles are r²SCAN+rVV10's.", "the path's start": "Cu50 3.81 -0.73 12.28; Cu53 7.51 -2.93 12.27; Cu54 6.31 -0.75 11.85; Cu55 5.04 1.45 12.22; Cu58 8.80 -0.69 12.28; Cu59 7.56 1.46 12.16; Cu62 11.34 -0.70 12.11; Cu63 10.09 1.47 12.13; W65 6.50 -0.83 14.15; Cl66 6.11 1.52 14.48; Cl68 6.95 -3.13 14.61; Cl69 8.80 -0.43 14.66; Cl70 4.20 -1.19 14.66", "the saddle": "Cu50 3.81 -0.71 12.18; Cu53 7.51 -2.90 12.24; Cu54 6.28 -0.73 11.97; Cu55 5.01 1.44 12.11; Cu58 8.76 -0.71 12.20; Cu59 7.51 1.44 12.23; Cu62 11.37 -0.71 12.15; Cu63 10.08 1.49 12.19; W65 6.70 -0.66 14.31; Cl66 7.20 1.46 14.95; Cl68 7.70 -2.56 15.02; Cl69 10.14 -0.05 14.03; Cl70 4.55 -0.89 14.97", "the path's end": "Cu50 3.82 -0.70 12.22; Cu53 7.53 -2.93 12.12; Cu54 6.29 -0.75 12.04; Cu55 5.02 1.45 12.11; Cu58 8.76 -0.72 12.19; Cu59 7.50 1.44 12.22; Cu62 11.36 -0.71 12.14; Cu63 10.07 1.50 12.19; W65 5.82 0.06 14.30; Cl66 7.10 1.78 15.01; Cl68 6.79 -1.76 15.20; Cl69 10.13 -0.01 14.00; Cl70 3.65 -0.07 14.95"}, "run_times": ["search for the lowest product with the learned potential PET-MAD and D3(BJ), 2 runs (70 atoms): 283 to 440 s each on 16 vCPUs (AMD EPYC).", "first guesses at the step's saddles with the learned potential PET-MAD and D3(BJ), 2 runs (70 atoms): 300 to 356 s each on 16 vCPUs (AMD EPYC).", "relaxations with a learned potential, and not DFT, 2 runs (70 atoms): 18 to 44 s each on one shared H100.", "checks of the proposed structures with the learned potential PET-MAD and D3(BJ), 3 runs (70 atoms): 14 to 109 s each on 8 vCPUs (AMD EPYC, Intel Xeon).", "r²SCAN+rVV10 relaxation in our DFT code, with the learned potential PET-MAD choosing the steps (64 atoms): 60 s on 16 vCPUs (AMD EPYC).", "r²SCAN+rVV10 single point in our DFT code, with a search for lower electronic states (64 atoms): 388 s on 16 vCPUs (AMD EPYC).", "r²SCAN+rVV10 relaxation of a molecule in our DFT code, with the learned potential PET-MAD choosing the steps (6 atoms): 114 s on 8 vCPUs (AMD EPYC).", "r²SCAN+rVV10 single point of a molecule in our DFT code, with a search for lower electronic states (6 atoms): 55 s on 8 vCPUs (AMD EPYC).", "r²SCAN+rVV10 relaxation in our DFT code, with the learned potential PET-MAD choosing the steps, 10 runs (70 atoms): 290 to 885 s each on 32 vCPUs (AMD EPYC, Intel Xeon).", "r²SCAN+rVV10 single point in our DFT code, with a search for lower electronic states, 13 runs (70 atoms): 238 to 979 s each on 32 vCPUs (AMD EPYC, Intel Xeon).", "search for the step's paths with the learned potential PET-MAD and D3(BJ) (70 atoms): 1,859 s on 16 vCPUs (AMD EPYC).", "searches for saddles and their ends with a learned potential, and not DFT, 3 runs (70 atoms): 15 to 125 s each on one shared H100.", "turning groups about their bonds, with no energies: 2 s on 4 vCPUs (AMD EPYC).", "r²SCAN+rVV10 search for saddles and their ends in our DFT code, with the learned potential PET-MAD choosing the steps (70 atoms): 15,237 s on 32 vCPUs (Intel Xeon).", "rev-vdW-DF2 single point in our DFT code, with a search for lower electronic states (70 atoms): 525 s on 32 vCPUs (Intel Xeon).", "RPBE single point in our DFT code, with a search for lower electronic states (70 atoms): 140 s on 32 vCPUs (AMD EPYC).", "rev-vdW-DF2 single points on 2 structures in our DFT code, with a search for lower electronic states (70 atoms): 402 s on 32 vCPUs (AMD EPYC).", "RPBE single points on 2 structures in our DFT code, with a search for lower electronic states (70 atoms): 355 s on 32 vCPUs (AMD EPYC).", "r²SCAN+rVV10 force constants by finite differences in our DFT code, 3 runs (70 atoms): 1,614 to 2,871 s each on 32 vCPUs (AMD EPYC, Intel Xeon)."]}